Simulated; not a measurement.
{"formula": "Dy2O3", "space_group": "Ia-3", "property": "point defect", "of": {"defect": "Pm on Dy's site", "site": ["Dy", "24d", 0.2825, 0, 0.25]}, "method": {"name": "r²SCAN supercell at one k-point, searched from several starting structures in PBEsol, corrected for its size, and set against HSE06's band edges, with the energies of the states that are stable or nearly so from a larger supercell of 160 atoms, with the 4f electrons of Pm held in the core, as many as Pm³⁺ has", "program": "VASP 6.6.1, with our DFT code for the band edges and the permittivity, and pydefect 0.10.1 for the correction", "known_error": "This sort of defect wasn't checked systematically, but donors' levels deeper than 0.1 eV were 0.4 eV from measured ones on average, and anion vacancies' 0.6 eV; any level at which the 4f shell of Pm gains or loses an electron is missing, and so is any charge that needs one; formation energies were 0.5 eV off for Schottky and Frenkel pairs, nearly all in halides, and a like calculation of neutral oxygen vacancies was 0.8 eV off; those tests had no larger supercell."}, "notes": ["Aligned by the mean electrostatic potential, HSE06's valence-band top lies 0.71 eV below r²SCAN's, and its conduction-band bottom 0.25 eV above r²SCAN's, whose gap is 4.52 eV with the supercell's settings. The 4f electrons of Dy are held in the core, so any band edge, level or trapping that they would bring is left out. Unless it is said below, a deep level stays put while those edges move, so its depth changes by that edge's shift.", "The 4f electrons of Pm are held in the core, so any band edge, level or trapping that they would bring is left out.", "The remaining notes are on the crystal's structure and ground state.", "Dy is calculated as trivalent, with its 4f electrons held in the core, so their moment and levels are left out. Its PAW file is pslibrary's, regenerated with an added f projector that was set by agreement with VASP.", "The gap in r²SCAN is usually too narrow, but the 4f levels that are left out, above all Pr's and Tb's, can really lie inside a wide gap, and make the real one narrower still."], "caution": "Some of these results are doubtful; see the notes after them.", "structure": {"cell": {"a": 10.598}, "sites": [["Dy", "8a", 0, 0, 0], ["Dy", "24d", 0.2825, 0, 0.25], ["O", "48e", 0.0986, 0.141, 0.6295]], "relaxed_in": "r²SCAN", "starting_structure": "a calculated one from the Materials Project"}, "values": {"host_band_gap_eV": 5.48, "stable_charges": [0, -1], "transition_levels": [{"charges": "0/-1", "above_valence_band_eV": 5.32, "below_conduction_band_eV": 0.16}], "formation_energy_with_fermi_level_at_valence_band_top_eV": {"0": 0.01, "-1": 5.33, "-2": 11.11}, "formation_energy_with_fermi_level_in_mid_gap_eV": 0.01, "growth_for_these_energies": {"favours_the_defect": "most", "chemical_potentials_from_elements_at_0_K_eV": {"Pm": 0.0, "Dy": -0.59}, "in_equilibrium_with": ["solid Pm₂O₃ from the Materials Project"]}, "unpaired_electrons_outside_4f_shells": {"0": 0, "-1": 1}}, "ground_state": {"method": "r²SCAN", "program": "our DFT code", "energy_above_hull_meV_per_atom": 0, "magnetic_order_without_4f_moments": "none"}, "notes_on_the_results": {"notes": ["Charges from +2 to −2 were calculated, in a supercell of 80 atoms whose images lie 10.6 Å apart. There, at one mean-value k-point, away from Γ, VASP relaxed 41 defect structures with PBEsol, and then, with r²SCAN, the best at each charge that the defect held. A relaxation stops, often at its first step in the second functional, once it is predicted to gain under 4 meV more in the first or 8 meV in the second, and that gain is counted. One that runs out of steps may have up to 50 meV left. The size correction (after Kumagai and Oba) uses a static permittivity of 12.8. Each of two sites of Dy had its own search through the charges. The numbers here are for the site Dy2, on which the defect costs least in r²SCAN, to within 0.1 eV, in mid-gap.", "With r²SCAN, VASP also relaxed the states that are stable or nearly so in a larger supercell, of 160 atoms whose images lie 15.0 Å apart, and corrected them likewise. That changed their energies by +0.05 eV at +2, 0.00 eV at +1 with the hole trapped, 0.00 eV at 0, −0.02 eV at −1 and 0.00 eV at −2. The results include those changes, while the structures, the relaxation that follows a capture and any other state's energy are the first cell's. Counting from the valence-band top, the first cell alone gave (+1/0) at 0.50 eV; (0/−1) at 5.35 eV. Not all of that is settled.", "At a charge of 0, it has 6 O at 2.30 to 2.40 Å, where Dy had 6 O at 2.25 to 2.33 Å. At a charge of −1, with one unpaired electron and 74% of the atoms' spin on one Pm and three Dy, it has 6 O at 2.29 to 2.45 Å, where Dy had 6 O at 2.25 to 2.33 Å. At a charge of +1 the defect has the localised hole. 58% of its orbital is on one O, with 12% on another O nearby. The first O's 3 bonds to Dy, of 2.25 to 2.29 Å, lengthen by between 0.05 and 0.13 Å, and its bond to Pm, of 2.40 Å, lengthens by 0.14 Å.", "At a charge of +2 it or the atoms near it can rearrange, but the best such structure that was found misses being stable by 0.10 eV where it comes nearest: it has 6 O at 2.28 to 2.33 Å, where Dy had 6 O at 2.25 to 2.33 Å, and 2 O atoms have moved 0.9 Å off their sites.", "The following capture's numbers are only for information, and aren't settled, since the energy of one of its two charges isn't. At a charge of +1 the defect can capture an electron from the conduction-band bottom, which frees 4.99 eV. The atoms then move, by 2.7 amu^½ Å in mass-weighted distance, and give 0.90 eV to phonons, so the emission peaks at 4.09 eV. Of that relaxation, 0.30 eV is the correction for the cell's size, mostly for the ions' polarisation beyond it. The motion and its forces are only those within the cell. By the forces that set off that motion, the phonons' mean energy is 47 meV, and so the Huang–Rhys factor is 19. That makes the band 0.48 eV wide at half its height in the cold, and 0.57 eV at 300 K. The two states' parabolas cross 4.7 eV up, which is the classical barrier to capture without light. Any error in HSE06's gap passes into these energies.", "The levels on the other site are only for information, and are from r²SCAN's energies in the first supercell, counted from HSE06's valence-band top. On Dy1 it costs 0.02 eV more in mid-gap, and has (+1/0) at 0.49 eV; (0/−1) at 5.29 eV.", "A hole traps itself beside it by 0.50 eV, and in the perfect crystal by 0.48 eV, so the defect hardly binds it, and the energy and levels at a charge of +1 aren't counted.", "These numbers aren't settled, and are only for information. With the Fermi level at the valence-band top, the formation energy came out at −0.39 eV at a charge of +2 and −0.49 eV at +1. A localised carrier's energy is from an orbital of the distorted cell without it, and moves with its band edge from r²SCAN to HSE06. Counted from the valence-band top, the runs put the level (+1/0) at 0.50 eV.", "O₂ is taken as no richer than at 1000 K and 1 bar, and all else is at 0 K. With the Fermi level less than 0.16 eV below the conduction-band bottom its energy is below zero, so it would form until it had pushed the Fermi level back.", "At a charge of −2, where it isn't stable, the last carriers may be the band's own, which only so small a cell holds near the defect. The level (0/−1) lies inside r²SCAN's own conduction band, and would leave the gap if it moved with that edge to HSE06's. An electron that might trap itself beside it wasn't sought. Only the nearest neighbours are listed, so longer bonds may be left out. An element's sites are numbered in the order in which the structure lists them. HSE06 often makes so wide a gap too narrow, by a few tenths of an eV or, in the widest, by over 2 eV, so levels may lie further from one edge or both than is given, and one just inside the true gap may be missed. The edges' error also passes into the formation energies of charged states, and of those with a shallow or localised carrier.", "The remaining notes are on the crystal's structure and ground state.", "Only estimates put some other structures of this formula higher, so one may still be lower. They rest partly on a stored DFT result in VASP's r²SCAN+rVV10, shifted by a fit to the scale of our DFT code's r²SCAN, and partly on a structure that a learned potential relaxed, and DFT didn't."]}, "run_times": {"this_property": ["Our DFT code, r²SCAN single point (40 atoms, 3×3×3 k-mesh): 10 s on 4 vCPUs (AMD EPYC).", "Our DFT code, HSE06 single point with band energies (40 atoms, 2×2×2 k-mesh, bands at 2 k-points): 2.6 min on 16 vCPUs (AMD EPYC).", "Our DFT code, r²SCAN single point with band energies (40 atoms, 32 k-points, bands at 4 k-points): 18 s on 4 vCPUs (AMD EPYC).", "Our DFT code, r²SCAN DFPT Γ-point phonons, permittivity and Born charges with their ground state (40 atoms, 3×3×3 k-mesh): 9.3 min on 16 vCPUs (AMD EPYC).", "pydefect, finite-size charge corrections, 56 runs: 2 to 4 s each on 4 vCPUs, summing to 2.3 min.", "Its runs, timed or not, include those on the perfect crystal, and any on an element, but not those behind its hull of competing phases."]}}